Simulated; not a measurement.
{"step": "Ni(CH2CHCH2)(Cp)* → Ni(CH2CHCH)(Cp)* + H*", "covered_by": "Ni*, 18 in the cell, or 15.6 a nm²", "abbreviations": {"Cp": "cyclopentadienyl, C5H5"}, "face": "NiSi₂(111)", "about": "Part of a network of reactions for the thermal atomic layer deposition of NiSi2 on itself. The slab was cut from the crystal at rev-vdW-DF2's lattice (a = 5.437 Å), and is 10.9 Å thick, with its lowest 50% of atoms held and Si outermost. In rev-vdW-DF2 it had the lowest surface energy of 18 endings of 9 low-index faces that aren't polar, each in its smallest cell, at chemical potentials midway between those of the film's equilibria with its two neighbouring solids. In rev-vdW-DF2's tests of this slab with Cl, CO and an adatom, a finer k-mesh than the energies' moved an energy of adsorption by up to 0.02 eV (2.5%), a wider cell (where the site was the same) by 0.009 eV (1.1%), and more held layers by 0.01 eV (1.2%), where the percentages are of those energies' mean size.", "method": "Plane-wave PAW DFT in our DFT code. rev-vdW-DF2 made the structures and vibrations, from starts that learned potentials proposed, and r²SCAN+rVV10, optB88-vdW and RPBE are single points on those structures. optB88-vdW is close kin to rev-vdW-DF2, so their agreement shows little. RPBE has no dispersion, so it binds large fragments too weakly, to the slab and to each other. A star marks what is adsorbed. Energies are electronic, with no zero-point energy unless they say so. PET-MAD ran with D3 dispersion. The slab is Ni36Si72, with its lowest 54 atoms held, in a cell of 1.15 nm² by 30 Å, with a dipole correction. Its k-mesh is 2×2 shifted for structures and 3×3 shifted for energies, which are extrapolated from a Gaussian smearing of 0.2 eV. Each energy had a search for lower electronic states. rev-vdW-DF2's also tested for a magnet, and the other methods have spin only where it found one. But r²SCAN+rVV10, which favours magnets, was tried with spin on this layer in any case. In a bond or a structure the slab's atoms are marked (s) and the layer's (l), and z is from the slab's highest atom under the layer alone. Atoms count as bonded within 1.22 times the sum of their covalent radii plus 0.1 Å, and hollows of different stacking aren't told apart. Wavenumbers are with the slab held still, so by the reduced mass the stretch of a bond to one of its atoms is too low, by up to about half where that atom is much the lighter. The layer is held still too, so the stretch of a heavy atom's bond to one of its light atoms can be several times too low. The layer serves as the surface. Its atoms stay near their places in the lowest arrangement found in which all touch the slab, and none of the slab's moves by over about 1.8 Å. Each energy is taken against that layer alone. Whatever the equation names is added to the whole layer. Whether such a layer would form, or last at a process's temperature, isn't tested here. Each reactant and product is at its lowest found, in a cell of its own with the whole layer. But Ni(CH2CHCH2)(Cp)* was sought by landing the free molecule, so a lower form may lie behind a barrier. A path may pass through such a form, and the values still count from the given one.", "the_layer_alone_in_rev-vdW-DF2": {"copies_by_their_bonds": {"Ni to 3 Ni and 4 Si": 9, "Ni to 1 Ni and 3 Si": 9}, "contacts_of_bonding_length_between_copies": {"Ni–Ni": 27}, "it_rebuilds_the_face": "It moves atoms of the slab by up to about 1.4 Å."}, "search": "The learned potential PET-MAD began 18 scans and 40 guesses with the bonds half made, and refined the lowest. DFT tried 3 of its lowest paths, and a lower one may exist. Moves between sites are taken to be faster than the step.", "known_errors": ["Against 15 barriers of small molecules on Ru, Rh, Ir and NiAl, derived from measurements (three are those of functionals that match molecular beams, one of them RPBE), the mean absolute error was 0.41 eV (46% of the mean size) in rev-vdW-DF2, 0.50 (55%) in r²SCAN+rVV10, 0.35 (39%) in optB88-vdW and 0.16 (18%) in RPBE. On average rev-vdW-DF2 put the 7 from the gas 0.56 eV (77%) too low, the 5 splittings on the surface 0.29 eV (31%) too low and the 3 recombinations 0.28 eV (22%) too high. In rev-vdW-DF2, 29 differences between them of over 0.2 eV (0.87 on average) were 58% off, and 86% had the right sign. So rev-vdW-DF2 missed our pass mark (0.2 eV and 25%, with differences under 50% off and 85% right in sign). RPBE met it. Trends between faces are barely tested. No measured case had a halogen, a precursor or a large ligand, or was on Mo or a silicide.", "In all 26 whole reactions that were checked against tabulated enthalpies (of metal halides, carbonyls and RuO₄), all four methods put the way from the gaseous precursor to the film too far uphill, by a mean 1.6 to 1.9 eV a molecule (47% to 57% of the mean size). Their spread doesn't show this error, and how it's shared among the steps is unknown.", "That check is of clean faces. Among spectators only two values were checked, water's binding among O on Ru and CO's barrier to burning among O on Rh (with 0.44 of a layer, against the measured 0.5), and the mean absolute error was 0.18 eV (20% of the mean size) in rev-vdW-DF2, 0.33 (37%) in r²SCAN+rVV10, 0.18 (21%) in optB88-vdW and 0.27 (30%) in RPBE. These are too few for a pass.", "A lower arrangement may exist. A fragment that is no step's reactant has seldom had such a start.", "Of 161 random states and tops on covered faces, a search twice as long from another seed found one lower by over 0.1 eV for 29 (18%), by 1.12 eV at most, and only a higher one for 25. It found one for 1 of the 2 that had none.", "In 14 random cases with no spin in the narrower cells, VASP's r²SCAN+rVV10 gave the saddles' heights over their two ends within 0.008 eV of this program's on average (1.0% of their mean size), and 0.04 eV at worst."], "outcome": "The top is a saddle that was converged on DFT's forces, with a negative curvature along its mode. DFT relaxations from its two sides gave the structures before and after it. Those could stop at 0.05 eV/Å, so either may be a shelf and no true minimum.", "top_above_the_reactants_eV": {"covered": {"rev-vdW-DF2": 1.08, "r²SCAN+rVV10": 1.05, "optB88-vdW": 1.15, "RPBE": 1.15, "range": "0.10 eV, 9% of their mean size (0.10 eV without RPBE)"}, "clean": {"rev-vdW-DF2": 1.29, "r²SCAN+rVV10": 1.35, "optB88-vdW": 1.36, "RPBE": 1.41}}, "top_above_the_free_molecule_eV": {"covered": {"rev-vdW-DF2": -1.39, "r²SCAN+rVV10": -1.77, "optB88-vdW": -1.15, "RPBE": 0.81, "range": "2.58 eV, 202% of their mean size (0.62 eV without RPBE)", "signs": "differ, but only by RPBE's"}, "clean": {"rev-vdW-DF2": -0.43, "r²SCAN+rVV10": -0.59, "optB88-vdW": -0.48, "RPBE": 0.96}}, "rise_of_the_top_from_the_clean_face_eV": {"rev-vdW-DF2": -0.96, "r²SCAN+rVV10": -1.18, "optB88-vdW": -0.67, "RPBE": -0.15, "range": "1.03 eV, 139% of their mean size (0.51 eV without RPBE)", "signs": "agree"}, "rates": {"about": "By transition-state theory, at kT/h over the highest in free energy of the top and the two sides, with no tunnelling, diffusion or count of equivalent paths. Where two fragments meet, a constant is per site, and is to be multiplied by both coverages. The adsorbate's atoms vibrate harmonically on a rigid slab, with imaginary modes and those under 50 cm⁻¹ raised to that, which understates the entropy of what is loosely bound. They leave out the layer's own vibrations and the entropy of its arrangements. The products apart have no energy here, so no rise to them is counted.", "°C": [200, 300, 400], "forward": {"rev-vdW-DF2_zero_point_change_to_the_top_eV": -0.14, "rev-vdW-DF2_prefactor_over_the_top_at_300_°C_per_s": "4.7e+12", "log10_rate_constant_per_s": {"rev-vdW-DF2": [2.6, 4.4, 5.6], "r²SCAN+rVV10": [2.9, 4.6, 5.9], "optB88-vdW": [1.8, 3.8, 5.1], "RPBE": [1.8, 3.7, 5.1], "range": [1.1, 0.9, 0.8], "range_without_RPBE": [1.1, 0.8, 0.8]}}, "from_the_gas": {"about": "Of an ideal gas that is trapped at every collision, and then either leaves or takes this step, on 15 sites a nm².", "collisions_per_site_and_s_at_10_Pa": [6300.0, 5700.0, 5300.0], "log10_chance_per_collision": {"rev-vdW-DF2": [0.0, 0.0, 0.0], "r²SCAN+rVV10": [0.0, 0.0, 0.0], "optB88-vdW": [0.0, 0.0, 0.0], "RPBE": [-12.6, -11.3, -10.4], "range": [12.6, 11.3, 10.4], "range_without_RPBE": [0.0, 0.0, 0.0]}}}, "in_rev-vdW-DF2": {"apart": {"Ni(CH2CHCH2)(Cp)*": "Ni to 4 Ni and 1 Si; C to 1 Ni (×6); H to 1 Ni", "H*": "H to 1 Ni and 1 Si"}, "along_the_path": {"before": {"eV_against_the_top_on_the_structures_mesh": -0.74, "parting_C2–H3_Å": 1.11, "bonded": "Ni to 3 Ni and 1 Si; C to 1 Ni (×5); H to 1 Ni"}, "top": {"eV_against_the_top_on_the_structures_mesh": 0.0, "parting_C2–H3_Å": 1.72, "bonded": "Ni to 3 Ni and 1 Si; C to 1 Ni and 1 Si; H to 1 Ni (×3); C to 1 Ni (×4)"}, "after": {"eV_against_the_top_on_the_structures_mesh": -0.26, "parting_C2–H3_Å": 2.72, "bonded": "Ni to 3 Ni and 1 Si; C to 1 Ni and 1 Si; H to 1 Ni and 1 Si; C to 1 Ni (×4); H to 1 Ni (×2)"}}, "at_the_top": {"bonds_to_the_slab_Å": {"Ni1–Si(s)": [2.33], "Ni1–Ni(l)": [2.43, 2.46, 2.6], "C2–Ni(l)": [2.01], "C2–Si(s)": [2.13], "H3–Ni(l)": [1.5], "C7–Ni(l)": [2.12], "H8–Ni(l)": [1.83], "C10–Ni(l)": [2.05], "H11–Ni(l)": [1.79], "C12–Ni(l)": [2.15], "C18–Ni(l)": [2.11]}, "own_bonds_Å": {"Ni1–C2": 2.34, "Ni1–C5": 2.01, "C2–C5": 1.45, "Ni1–C7": 2.13, "C5–C7": 1.42, "C10–C12": 1.45, "Ni1–C14": 2.04, "C12–C14": 1.45, "Ni1–C16": 2.2, "C14–C16": 1.43, "C10–C18": 1.46, "C16–C18": 1.45}, "bader_charge_e": -0.8, "bader_charges_e": {"Ni1": 0.28, "C2": -0.47, "C5": -0.07, "C7": -0.22, "C10": -0.15, "C12": -0.12, "C14": -0.11, "C16": -0.12, "C18": -0.13}, "work_function_eV": {"the_layer_alone": 4.96, "with_it": 4.01}, "wavenumbers_cm-1": "697i 74 103 139 145 154 159 194 214 228 251 277 322 343 362 386 484 563 567 573 683 720 736 754 770 776 852 864 873 889 936 942 967 973 996 1018 1037 1050 1164 1181 1206 1266 1297 1327 1338 1358 1405 1818 2564 2576 3011 3026 3064 3065 3081 3095 3109", "structure_Å": "Ni1 0.00 0.00 1.94; C2 2.14 0.93 2.15; H3 3.31 2.18 2.19; H4 2.78 0.15 2.56; C5 1.06 1.30 3.05; H6 1.16 1.01 4.11; C7 -0.10 2.01 2.65; H8 0.08 2.91 1.97; H9 -0.86 2.22 3.40; C10 -0.60 -3.45 2.14; H11 -0.71 -4.57 2.33; C12 0.64 -2.78 2.48; H13 1.56 -3.34 2.66; C14 0.30 -1.57 3.21; H15 0.98 -1.14 3.95; C16 -1.12 -1.42 3.19; H17 -1.70 -0.74 3.82; C18 -1.70 -2.56 2.50; H19 -2.70 -2.93 2.72; Si(s) 1.38 0.66 0.18; Ni(l) -0.53 -0.36 -0.58; Ni(l) -0.61 1.92 0.59; Ni(l) 1.23 -1.74 0.70; Ni(l) 3.25 1.83 0.73; Ni(l) -0.58 -4.73 0.54; Ni(l) -2.29 -1.59 0.71"}}, "notes": ["Ni(CH2CHCH2)(Cp)* is bound differently on the clean face (Ni to 1 Si; C to 1 Si), so the two faces' values are of unlike states.", "The two faces' tops are bound in unlike ways, so their difference includes a change of path."], "run_times": ["a search for a fragment's layers with the learned potential PET-MAD (135 atoms): 3,081 s on 16 vCPUs (AMD EPYC).", "anneals by molecular dynamics, and relaxations with a learned potential, and not DFT (126 atoms): 50 s on one shared H100.", "relaxations with a learned potential, and not DFT (126 atoms): 1 s on one shared H100.", "rev-vdW-DF2 relaxation of a slab in our DFT code, 3 runs (126 atoms): 175 to 257 s each on 16 vCPUs (AMD EPYC, Intel Xeon).", "rev-vdW-DF2 single point on a slab in our DFT code, with a search for lower electronic states, 4 runs (126 to 145 atoms): 41 to 895 s each on 16 vCPUs (AMD EPYC, Intel Xeon).", "a search for a fragment's poses with the learned potential PET-MAD (145 atoms): 2,109 s on 16 vCPUs (Intel Xeon).", "a search for a step's saddles with the learned potential PET-MAD (145 atoms): 2,595 s on 16 vCPUs (AMD EPYC).", "rev-vdW-DF2 search for a saddle and its ends in our DFT code, with the learned potential PET-MAD choosing the steps (145 atoms): 1,451 s on 16 vCPUs (Intel Xeon).", "r²SCAN+rVV10 single point on a slab in our DFT code, with a search for lower electronic states, 2 runs (126 to 145 atoms): 452 to 486 s each on 16 vCPUs (Intel Xeon).", "optB88-vdW single point on a slab in our DFT code, with a search for lower electronic states, 2 runs (126 to 145 atoms): 76 to 110 s each on 16 vCPUs (AMD EPYC, Intel Xeon).", "RPBE single point on a slab in our DFT code, with a search for lower electronic states, 2 runs (126 to 145 atoms): 60 to 84 s each on 16 vCPUs (AMD EPYC, Intel Xeon).", "r²SCAN+rVV10 single point on a slab in our DFT code, with a search for lower electronic states, 2 runs (126 to 145 atoms): 460 to 729 s each on 32 vCPUs (AMD EPYC, Intel Xeon).", "rev-vdW-DF2 force constants of an adsorbate by finite differences in our DFT code, 4 runs (145 atoms): 620 to 1,444 s each on 16 vCPUs (AMD EPYC, Intel Xeon)."]}